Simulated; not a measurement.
{"formula": "Sr(SH)Br", "space_group": "P6_3mc", "property": "effective masses", "method": {"name": "r²SCAN+rVV10 without spin–orbit coupling or phonons, as the bare bands' conductivity masses, averaged over each edge's carriers at 300 K", "program": "The DFT code and BoltzTraP2 26.3.1", "known_error": "In our tests against HSE06 with spin–orbit coupling, r²SCAN's mean masses were 8% off for the electrons of 12 semiconductors and 13% off for the holes of nine, which were mostly too light."}, "notes": ["A carrier's mass is the harmonic mean over directions.", "The distance to the next band is the least at one k-point, among the states within 0.1 eV of the edge.", "Spin–orbit coupling splits a degenerate valence top, and can make the holes' density-of-states mass lighter.", "The remaining notes are on the crystal's structure and ground state.", "The gap in r²SCAN+rVV10 is typically 20 to 30% too narrow, by our tests."], "caution": "The crystal's structure or ground state is in some doubt; see the notes after the results.", "structure": {"cell": {"a": 4.869, "c": 10.087}, "sites": [["Sr", "2b", "1/3", "2/3", 0], ["H", "2a", 0, 0, 0.2164], ["S", "2a", 0, 0, 0.0837], ["Br", "2b", "1/3", "2/3", 0.3325]], "relaxed_in": "r²SCAN+rVV10", "starting_structure": "a calculated one, made by putting other elements into a structure from the Materials Project or the Crystallography Open Database and relaxing it with the learned potential PET-OMat"}, "values": {"electron_mass_mₑ": 0.66, "electron_masses_by_direction_mₑ": {"in the ab plane": 0.78, "along c": 0.52}, "electron_density_of_states_mass_mₑ": 1.3, "effective_density_of_conduction_states_at_300_K_per_cm3": 3.9e+19, "conduction_bottom_at": "Γ", "distance_to_the_next_conduction_band_eV": 0.87, "hole_mass_mₑ": 2.2, "hole_masses_by_direction_mₑ": {"in the ab plane": 3.4, "along c": 1.3}, "hole_density_of_states_mass_mₑ": 7.6, "effective_density_of_valence_states_at_300_K_per_cm3": 5.2e+20, "valence_top_at": "H", "distance_to_the_next_valence_band_eV": 0.0}, "ground_state": {"method": "r²SCAN+rVV10", "program": "dft", "energy_above_hull_meV_per_atom": 38, "magnetic_order": "none"}, "notes_on_the_results": {"notes": ["Two bands meet at the valence top, to within 5 meV.", "The remaining notes are on the crystal's structure and ground state.", "The crystal's relaxation moved far from the starting structure.", "The crystal's strongest bonds, judged by their lengths, formed layers before its relaxation, and now form a three-dimensional network."]}, "run_times": {"this_property": ["r²SCAN+rVV10 single point with band energies, 2 runs (8 atoms, 75 k-points): 8 s (bands at 1 k-point) and 10 s (bands at 36 k-points) on 4 vCPUs (Intel Xeon).", "r²SCAN+rVV10 single point with band energies, 5 runs (8 atoms, 75 k-points): from 6 s (bands at 185 k-points) to 21 s (bands at 320 k-points) on 16 vCPUs (Intel Xeon), summing to 56 s.", "BoltzTraP2, band interpolation and Boltzmann transport (8 atoms, 5 bands, 680 irreducible k-points): 23 s on 4 vCPUs (AMD EPYC).", "Together these used 18 vCPU-minutes."]}}